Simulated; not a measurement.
{"formula": "Mg6Au5", "space_group": "Immm", "property": "Mössbauer parameters", "of": {"nucleus": "197Au"}, "method": {"name": "r²SCAN", "program": "dft", "known_error": "Those of linear gold(I) were 11 to 38% too small, and those of square-planar gold(III) up to 1.9 mm/s off, most of all where the measured one is near zero."}, "notes": ["Spin–orbit coupling is left out, which can move the gradients at and beside Au. In our tests it moved some heavy elements' by next to nothing, and Bi's in Bi₂Se₃ by over half.", "The line was fitted to shifts from −1.47 to +2.45 mm/s, so one outside that range may be further off."], "caution": "Some of these results are doubtful; see the notes after them.", "structure": {"cell": {"a": 4.588, "b": 6.512, "c": 13.722}, "sites": [["Mg", "4g", 0, 0.2554, 0], ["Mg", "8l", 0, 0.2472, 0.3379], ["Au", "2b", 0, 0.5, 0.5], ["Au", "4i", 0, 0, 0.1721], ["Au", "4j", 0.5, 0, 0.3333]], "relaxed_in": "r²SCAN", "starting_structure": "a calculated one from the Alexandria database"}, "values": {"sites": {"Au1": {"isomer_shift_mm_per_s": null, "quadrupole_splitting_mm_per_s": -0.63, "Vzz_1e21_V_per_m2": -5.93, "asymmetry": 0.01, "Vzz_axis": "along b"}, "Au2": {"isomer_shift_mm_per_s": null, "quadrupole_splitting_mm_per_s": 0.4, "Vzz_1e21_V_per_m2": 3.59, "asymmetry": 0.61, "Vzz_axis": "along b"}, "Au3": {"isomer_shift_mm_per_s": null, "quadrupole_splitting_mm_per_s": -0.31}}}, "ground_state": {"method": "r²SCAN", "program": "dft", "energy_above_hull_meV_per_atom": 19, "magnetic_order": "none"}, "notes_on_the_results": {"notes": ["The parameters are for atoms at rest. Velocities are for the γ ray of 77.3 keV. The splitting has the sign of eQVzz, for the ground level's tabulated quadrupole moment Q of +547 mb (Stone, IAEA, INDC(NDS)-0833, 2021). A site's number counts its element's sites in the structure's order.", "At Au1 the isomer shift comes out as +5.39 mm/s.", "At Au1, a coarser mesh of k-points changes the quadrupole splitting by 0.09 mm/s.", "At Au2 the isomer shift comes out as +3.91 mm/s.", "At Au2, a coarser mesh of k-points changes the quadrupole splitting by 0.08 mm/s.", "At Au3 the isomer shift comes out as +5.10 mm/s.", "At Au3, a coarser mesh of k-points changes the quadrupole splitting by 0.08 mm/s.", "So its gradient, in 10²¹ V/m², isn't given as a value: Vzz = −2.56 along c and η = 0.96.", "By Löwdin's projections in the DFT code, Au1's d orbitals hold 9.84 electrons, and dxy + dx²−y² − (dxz + dyz)/2 − dz² is 0.00, with z along the axis of Vzz; Au2's d orbitals hold 9.84 electrons, and dxy + dx²−y² − (dxz + dyz)/2 − dz² is 0.00, with z along the axis of Vzz; Au3's d orbitals hold 9.84 electrons, and dxy + dx²−y² − (dxz + dyz)/2 − dz² is 0.00, with z along the axis of Vzz. These counts move charge from anions to cations, so they compare only between sites with like neighbours, and to about 0.03 electron. A positive imbalance makes Vzz more positive, but uneven p orbitals, which aren't counted, often outweigh it.", "The isomer shift is against a source in Pt, from the density at the nucleus by a straight line that is fitted to the measured shifts of 12 sites. It misses those by nearly a fifth of their range, so the shift isn't given as a value.", "The remaining notes are on the crystal's structure and ground state.", "The crystal's relaxation began in space group C2/m with 11 atoms in the primitive cell, and ended within 0.03 Å of the higher symmetry of space group Immm."]}, "run_times": {"this_property": ["r²SCAN single point with electric field gradients (11 atoms, 960 k-points): 2.2 min on 4 vCPUs (Intel Xeon).", "r²SCAN single point with electric field gradients on a coarser k-mesh as a check (11 atoms, 480 k-points): 95 s on 4 vCPUs (Intel Xeon).", "r²SCAN single point (11 atoms, 480 k-points): 19 s on 16 vCPUs (AMD EPYC).", "Together these used 20 vCPU-minutes."]}}